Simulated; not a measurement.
{"formula": "Na4Ag2BiP", "space_group": "Amm2", "property": "spin–orbit splittings at the band edges", "method": {"name": "r²SCAN with spin–orbit coupling", "program": "dft", "known_error": "In our tests on 11 semiconductors with no atom heavier than tellurium, r²SCAN's split-off energies were typically 5% under the measured ones (in Carrier and Wei, arXiv:cond-mat/0403409), while its gaps are usually too narrow, and its spin splittings have had only one test against measurement (Sakano et al., arXiv:1205.3005)."}, "notes": ["The bands, and so the gap, were made self-consistent with spin–orbit coupling, with no atom moved.", "Coordinates of k are in the reciprocal axes of the conventional cell.", "The remaining notes are on the crystal's structure and ground state.", "With spin–orbit coupling a gap in r²SCAN is usually too narrow, so it needn't be nearer the real one than the gap without."], "structure": {"cell": {"a": 5.655, "b": 9.04, "c": 7.658}, "sites": [["Na", "4d", 0, 0.171, 0], ["Na", "4e", 0.5, 0.1844, 0.2889], ["Ag", "4c", 0.2517, 0, 0.6805], ["Bi", "2a", 0, 0, 0.3683], ["P", "2b", 0.5, 0, 0.9422]], "relaxed_in": "r²SCAN", "starting_structure": "a calculated one from the Open Quantum Materials Database"}, "values": {"r²SCAN_gap_without_the_coupling_eV": 0.9, "r²SCAN_gap_with_the_coupling_eV": 0.72, "valence_top_at": "zone-boundary point k = (0, 1, 0)", "conduction_bottom_at": "near k = (0, 0.08, 0)", "valence_spin_splitting_meV": 0, "valence_spin_splitting_coefficient_α_eV_Å": 0.09, "conduction_spin_splitting_meV": 61, "conduction_spin_splitting_coefficient_α_eV_Å": 0.67}, "ground_state": {"method": "r²SCAN", "program": "dft", "energy_above_hull_meV_per_atom": 18, "magnetic_order": "none"}, "notes_on_the_results": {"notes": ["Without the coupling, neither edge is a threefold level that lies clear of the other bands, so no split-off energy is given.", "Spins at the valence edge: the band's two branches lie within 1 meV of each other. Near the zone-boundary point k = (0, 1, 0) they part by 2αk, with a linear coefficient α of 0.09 eV Å along [1 0 0] and next to nothing across it. The spins keep mostly to one axis, along [0 1 0]. Their component along it makes up 98% of their squared length, with each direction of k weighted by its splitting squared. Rashba's pattern makes up 63% of the spins' squared length, with the same weights.", "Spins at the conduction edge: the band's two branches lie 61 meV apart. The edge lies 0.058 Å⁻¹ from Γ, where time reversal makes them meet, and 28 meV lower than the band there. Near Γ they part by 2αk, with a linear coefficient α of 0.67 eV Å along [0 1 0] and next to nothing across it. The spins keep mostly to one axis, along [1 0 0]. Their component along it makes up 100% of their squared length, with each direction of k weighted by its splitting squared. Rashba's pattern makes up 49% of the spins' squared length, with the same weights.", "The remaining notes are on the crystal's structure and ground state.", "At its size, the gap in r²SCAN is typically 20 to 40% too narrow, by our tests, and can be under half the real one."]}, "run_times": {"this_property": ["r²SCAN+SOC single point with band energies (8 atoms, 105 k-points, with a search for the band edges over many further k-points): 41 s on 16 vCPUs (Intel Xeon)."]}}